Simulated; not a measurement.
{"formula": "Bi2MoO6", "space_group": "Pbca", "property": "band gap under pressure", "method": {"name": "r²SCAN, from cells of slightly less and more volume with the shape and atoms relaxed, at 0 K", "program": "dft", "known_error": "In our tests of r²SCAN on nine mostly stiff crystals without moments, the gap's dE/d ln V was on average 1.0 eV from the measured one and its dE/dP 7 meV per GPa, though a soft crystal's error per GPa can be many times that."}, "notes": ["The slopes leave out spin–orbit coupling, which can change them."], "caution": "Some of these results are doubtful; see the notes after them.", "structure": {"cell": {"a": 5.366, "b": 5.353, "c": 16.778}, "sites": [["Bi", "8c", 0.0207, 0.0619, 0.3272], ["Mo", "4a", 0, 0, 0], ["O", "8c", 0.0707, 0.5028, 0.3905], ["O", "8c", 0.2126, 0.7185, 0.0166], ["O", "8c", 0.2418, 0.705, 0.7503]], "relaxed_in": "r²SCAN", "starting_structure": "a calculated one from the Alexandria database"}, "values": {"gap_slope_with_pressure_meV_per_GPa": null, "gap_slope_with_log_volume_eV": null, "least_direct_gap_slope_with_log_volume_eV": null, "hydrostatic_bulk_modulus_GPa": 51.9}, "ground_state": {"method": "r²SCAN", "program": "dft", "energy_above_hull_meV_per_atom": 56, "band_gap_eV": 0.5, "band_gap_with_spin_orbit_eV": 0.53, "magnetic_order": "none"}, "notes_on_the_results": {"notes": ["With 2% less and more volume (steps of 0.02 in ln V), and the shape and atoms relaxed, the pressure changes by +1.03 and −1.05 GPa, which is a bulk modulus of 51.9 GPa. Each 1% of volume changes a by 0.21%, b by 0.33% and c by 0.46%.", "The r²SCAN gap changes by −34 meV when squeezed and by +66 meV when stretched. Those make no single slope. The squeezed side alone gives a dE/d ln V of 1.69 eV and the stretched side 3.29, and neither counts as a result.", "The least direct gap changes by −12 meV when squeezed and by +43 meV when stretched. Those make no single slope. The squeezed side alone gives a dE/d ln V of 0.62 eV and the stretched side 2.13, and neither counts as a result.", "Its elastic constants give a hydrostatic bulk modulus of 48.1 GPa instead, so the modulus and any slopes are rough.", "The remaining notes are on the crystal's structure and ground state.", "The crystal lies 56 meV per atom above another structure of this formula, a measured one (COD 9011351) in space group Pca2_1.", "The ground state's band edges weren't searched for again with spin–orbit coupling, so its gap with that may be too wide.", "In r²SCAN, a gap as narrow as this crystal's is often half the real one, or less."]}, "run_times": {"this_property": ["r²SCAN relaxation in a fixed cell, 8 runs (36 atoms, 100 k-points): from 25 s (3 steps) to 1.8 min (5 steps) on 16 vCPUs, summing to 8.3 min.", "r²SCAN single point with band energies, 3 runs (36 atoms, 50 k-points, bands at 34 k-points): 13 to 19 s each on 16 vCPUs (AMD EPYC), summing to 51 s.", "Together these used 2.4 vCPU-hours."]}}